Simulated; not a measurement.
{"material": "amorphous SiO₂/largely crystalline HfO₂ with an oxide layer of 75% Ga and 25% Al", "family": "dipole layers between amorphous silica and largely crystalline hafnia", "design": {"dopant": "Al", "codopant": "Ga", "share": 75}, "added_cations_1e14_per_cm2": {"Al": 1.81, "Ga": 5.44}, "method": "Learned potentials made this structure. NEP89 quenched the two films, and PET-MAD relaxed them, and then, with every mass set to 25 u, melted the middle of the stack at 5000 K, held it at 3200 K for 4.5 ps, cooled it to 1400 K in 9 ps and then to 100 K, and relaxed it. r²SCAN at 500 eV (PAW, Γ point, dipole correction) then relaxed it for up to 12 steps, towards 0.12 eV/Å. Atoms tagged 0 stayed where the potentials put them, and those tagged 2 moved as one body. The undoped stacks' and crystalline oxides' values were calculated beforehand in the DFT code, with the same PAW files. A threshold shift is the vacuum step of a blank, which is the same stack with a layer of HfO₂, less this stack's.", "check_against_measurements": "This method missed its check: for six elements, differences between mean shifts were 0.32 V off, where 0.25 was allowed and predicting no change gives 0.44. That supports a large change's direction, and not its size. The other quantities are unchecked. Measured with Al alone, in other stacks: +40 mV for each 10¹⁴/cm² (Suarez-Segovia et al., IEEE Electron Device Letters), and +0.12 V for 0.56 nm of its oxide (Zheng et al., IEEE Transactions on Electron Devices, 2022). No measured shift was compared for Ga.", "limits": "There is no silicon channel, gate metal or fixed charge, and the layer was put at the interface by hand. The potentials have no explicit long-range electrostatics. PET-MAD's energies favour large dipoles more than r²SCAN's do, so it probably exaggerates differences between layers. The slab's free faces can set its gap. The melt's height is fixed by an assumed volume for each oxide, which the added thickness mostly repeats.", "note": "This is one small glass. Its step scatters from glass to glass by 0.6 to 1.2 V, depending on the layer, so only the mean of many is a prediction. A state's shares are as the DFT code divides it among the atoms, and another division would give other shares.", "zero_of_the_shifts": "The blank only adds HfO₂ to HfO₂, which should shift nothing, yet its vacuum step lies 0.26 ± 0.05 V from that of the stack with no layer, for an unknown cause. So the zero of these shifts is unsure by about that much, and those from the blank were mostly more negative than the measured ones.", "threshold_shift_of_all_cells_V": {"mean": 0.098, "standard_error": 0.073, "cells": 128, "mean_from_the_stack_with_no_layer": 0.363}, "r2SCAN": {"vacuum_step_hafnia_less_silica_eV": -1.544, "slab_gap_eV": 3.784, "highest_filled_state_shares": {"O": 0.94, "Si": 0.01, "Hf": 0.01, "Ga": 0.04, "Al": 0.0}, "lowest_empty_state_shares": {"O": 0.57, "Si": 0.06, "Hf": 0.08, "Ga": 0.27, "Al": 0.01}, "threshold_shift_V": -0.049, "largest_force_left_eV_per_angstrom": 0.054, "dopants": {"Al": {"effective_coordination_number": 3.97, "oxygen_bond_angstrom": 1.8, "share_of_its_oxygens_on_Si": 0.0, "share_of_its_oxygens_on_Hf": 1.0}, "Ga": {"effective_coordination_number": 3.74, "oxygen_bond_angstrom": 1.851, "share_of_its_oxygens_on_Si": 0.33, "share_of_its_oxygens_on_Hf": 0.61}}, "Si_O_Si_bridges": 45, "oxygens_on_one_Si": 6, "O_O_bonds": 0}, "structure_from_the_learned_potentials": {"cell_angstrom": [10.5, 10.5, 28.0], "elements": "O O O Si O Si O Si O O O Si Si O Si O Si O O Si O O O Si Si O O O Si Si O Si O Si O Si O Si O Si O O Si O Si O O O O Si O O O O O O O O O O Si O Si O Si O O O O O Si O O O O O Hf O Hf Hf Hf Hf O O O O Hf O O Hf O O Hf O O Hf O O Hf O O O Hf O O O O Hf O Hf Hf O O O Hf O Hf O Hf O Hf O O Hf O O O O O O O O O O Hf Hf O Hf O Hf O O Hf O O Ga O O O Ga O O Al Al O Ga O O Ga O Ga O Ga O", "tags": "00010110010111000001011011011100011010101001101101001010110000110101000111112111221121212222221222112111212122122211121211122221211211212212211211111111111111111111", "positions_angstrom": [[5.747, 2.725, 7.353], [1.735, 3.892, 5.385], [0.318, 4.396, 7.531], [6.204, 3.121, 8.821], [6.294, 5.914, 7.213], [4.944, 4.112, 11.247], [1.594, 3.878, 9.778], [0.259, 4.372, 5.904], [9.318, 0.576, 5.123], [6.714, 7.815, 11.762], [5.131, 6.697, 5.118], [9.205, 0.904, 11.27], [0.733, 5.008, 8.969], [3.412, 4.489, 11.62], [8.843, 1.992, 5.783], [10.344, 5.91, 5.5], [7.461, 5.685, 8.315], [9.013, 8.357, 5.763], [1.593, 8.544, 7.487], [5.486, 8.863, 11.5], [6.5, 4.325, 5.162], [5.336, 8.813, 9.853], [10.271, 1.733, 12.119], [5.953, 2.95, 5.764], [1.528, 7.978, 8.981], [4.314, 8.464, 12.546], [3.918, 0.04, 8.35], [10.05, 5.465, 10.001], [10.119, 5.749, 11.617], [4.166, 8.931, 8.749], [9.634, 3.344, 5.293], [9.035, 6.769, 5.965], [1.346, 0.962, 8.155], [1.954, 3.81, 11.366], [5.371, 2.646, 11.858], [6.416, 5.857, 5.584], [0.369, 8.636, 9.872], [2.049, 9.017, 6.004], [6.345, 1.715, 9.616], [10.226, 0.905, 8.186], [7.24, 6.424, 9.711], [4.352, 7.884, 7.456], [3.193, 3.701, 6.113], [1.575, 6.37, 8.798], [7.128, 6.316, 11.324], [0.735, 9.336, 5.147], [2.917, 8.433, 9.655], [5.96, 5.264, 11.746], [9.304, 1.963, 7.352], [6.263, 1.437, 11.226], [8.743, 6.346, 7.538], [9.842, 10.011, 7.459], [8.522, 5.756, 11.996], [4.4, 3.028, 5.2], [9.25, 9.885, 12.007], [3.531, 5.275, 6.594], [5.086, 3.993, 9.624], [0.714, 4.594, 12.141], [7.236, 1.981, 5.448], [2.794, 10.474, 6.112], [9.833, 9.723, 5.859], [7.792, 6.409, 5.01], [1.183, 1.355, 12.781], [7.818, 1.587, 11.637], [3.943, 6.858, 6.22], [9.655, 0.879, 9.724], [7.516, 4.09, 8.632], [0.228, 7.126, 12.251], [2.828, 7.73, 5.407], [3.059, 2.506, 7.235], [2.815, 0.906, 7.465], [5.817, 10.465, 11.713], [2.532, 10.107, 15.932], [5.417, 8.438, 15.452], [8.886, 5.662, 18.792], [7.969, 8.189, 14.009], [0.528, 5.673, 22.56], [6.903, 5.74, 15.814], [0.8, 6.308, 15.624], [0.286, 1.862, 18.706], [2.279, 8.337, 21.455], [7.526, 5.673, 22.56], [3.898, 8.09, 17.498], [0.761, 5.421, 17.409], [7.528, 6.926, 20.976], [8.988, 0.759, 17.279], [9.277, 8.336, 21.458], [4.548, 5.878, 14.32], [7.525, 4.202, 21.172], [5.774, 3.086, 21.462], [0.526, 9.452, 21.172], [9.275, 4.525, 22.987], [7.528, 0.421, 22.566], [7.525, 1.675, 20.984], [6.213, 5.684, 18.845], [0.527, 0.42, 22.566], [5.782, 9.774, 22.988], [2.277, 4.523, 22.99], [2.436, 4.096, 17.671], [4.084, 0.155, 18.267], [7.53, 9.454, 21.169], [5.932, 2.841, 19.101], [7.621, 7.188, 18.871], [6.118, 0.794, 17.07], [5.772, 1.718, 22.939], [7.539, 8.513, 17.158], [2.275, 6.966, 22.928], [0.675, 6.775, 18.883], [5.777, 6.968, 22.93], [4.026, 5.673, 22.558], [7.512, 1.798, 16.031], [4.023, 4.2, 21.17], [9.275, 9.772, 22.99], [9.278, 1.716, 22.939], [2.434, 9.529, 17.792], [5.802, 8.264, 19.195], [5.509, 9.317, 17.338], [2.274, 1.713, 22.941], [9.641, 9.397, 17.21], [5.774, 4.528, 22.984], [5.047, 4.608, 15.666], [2.197, 8.137, 19.378], [1.35, 10.149, 12.803], [2.275, 3.083, 21.465], [0.526, 6.925, 20.975], [4.027, 6.926, 20.975], [2.279, 9.771, 22.985], [8.037, 0.808, 14.483], [9.279, 6.966, 22.932], [0.877, 8.004, 17.16], [2.44, 5.596, 19.175], [0.527, 1.673, 20.983], [4.094, 5.412, 17.268], [6.195, 3.06, 15.229], [9.275, 3.085, 21.464], [4.193, 6.62, 18.86], [4.024, 1.674, 20.983], [5.78, 8.337, 21.456], [0.85, 2.726, 17.012], [4.029, 0.42, 22.566], [4.031, 9.453, 21.172], [9.228, 2.949, 19.366], [7.581, 4.032, 18.831], [0.527, 4.2, 21.173], [3.989, 2.907, 17.036], [0.281, 8.826, 11.647], [2.002, 2.842, 19.253], [1.208, 1.77, 14.319], [9.426, 8.241, 19.132], [7.106, 7.547, 15.387], [0.659, 10.405, 18.308], [10.198, 9.5, 15.174], [4.881, 1.787, 18.053], [8.613, 5.105, 15.942], [10.021, 4.559, 14.978], [4.08, 7.618, 14.166], [2.133, 4.605, 15.488], [9.342, 6.727, 16.029], [8.739, 9.767, 13.922], [2.186, 2.266, 11.884], [1.504, 9.451, 14.634], [8.16, 3.649, 16.925], [0.842, 3.27, 15.236], [2.164, 7.674, 14.585]]}, "structure_after_r2SCAN": {"cell_angstrom": [10.5, 10.5, 28.0], "elements": "O O O Si O Si O Si O O O Si Si O Si O Si O O Si O O O Si Si O O O Si Si O Si O Si O Si O Si O Si O O Si O Si O O O O Si O O O O O O O O O O Si O Si O Si O O O O O Si O O O O O Hf O Hf Hf Hf Hf O O O O Hf O O Hf O O Hf O O Hf O O Hf O O O Hf O O O O Hf O Hf Hf O O O Hf O Hf O Hf O Hf O O Hf O O O O O O O O O O Hf Hf O Hf O Hf O O Hf O O Ga O O O Ga O O Al Al O Ga O O Ga O Ga O Ga O", "tags": "00010110010111000001011011011100011010101001101101001010110000110101000111112111221121212222221222112111212122122211121211122221211211212212211211111111111111111111", "positions_angstrom": [[5.747, 2.725, 7.353], [1.735, 3.892, 5.385], [0.318, 4.396, 7.531], [6.225, 3.112, 8.813], [6.294, 5.914, 7.213], [5.037, 4.101, 11.243], [1.713, 3.922, 9.714], [0.259, 4.372, 5.904], [9.318, 0.576, 5.123], [6.749, 7.792, 11.751], [5.131, 6.697, 5.118], [9.308, 0.999, 11.259], [0.794, 5.022, 8.94], [3.522, 4.537, 11.623], [8.843, 1.992, 5.783], [10.344, 5.91, 5.5], [7.461, 5.685, 8.315], [9.013, 8.357, 5.763], [1.593, 8.544, 7.487], [5.597, 8.904, 11.434], [6.5, 4.325, 5.162], [5.399, 8.849, 9.802], [10.394, 1.828, 12.078], [5.953, 2.95, 5.764], [1.572, 7.97, 8.969], [4.382, 8.606, 12.454], [3.918, 0.04, 8.35], [10.131, 5.477, 9.992], [10.236, 5.784, 11.601], [4.192, 8.941, 8.739], [9.634, 3.344, 5.293], [9.035, 6.769, 5.965], [1.346, 0.962, 8.155], [2.081, 3.861, 11.291], [5.439, 2.628, 11.848], [6.416, 5.857, 5.584], [0.389, 8.607, 9.839], [2.049, 9.017, 6.004], [6.429, 1.715, 9.599], [10.226, 0.905, 8.186], [7.293, 6.433, 9.708], [4.352, 7.884, 7.456], [3.193, 3.701, 6.113], [1.642, 6.373, 8.751], [7.222, 6.311, 11.319], [0.735, 9.336, 5.147], [2.953, 8.434, 9.656], [6.118, 5.192, 11.727], [9.304, 1.963, 7.352], [6.386, 1.465, 11.21], [8.743, 6.346, 7.538], [9.842, 10.011, 7.459], [8.64, 5.813, 11.99], [4.4, 3.028, 5.2], [9.393, 9.974, 11.935], [3.531, 5.275, 6.594], [5.106, 3.968, 9.621], [0.852, 4.631, 12.088], [7.236, 1.981, 5.448], [2.794, 10.474, 6.112], [9.833, 9.723, 5.859], [7.792, 6.409, 5.01], [1.336, 1.428, 12.662], [7.932, 1.702, 11.621], [3.943, 6.858, 6.22], [9.705, 0.931, 9.713], [7.516, 4.09, 8.632], [0.362, 7.163, 12.231], [2.828, 7.73, 5.407], [3.059, 2.506, 7.235], [2.815, 0.906, 7.465], [6.032, 10.47, 11.67], [2.833, 10.274, 15.697], [5.698, 8.596, 15.258], [9.188, 5.916, 18.606], [8.227, 8.316, 13.809], [0.828, 5.919, 22.326], [7.137, 5.911, 15.632], [1.0, 6.47, 15.401], [0.568, 2.097, 18.491], [2.579, 8.584, 21.221], [7.827, 5.92, 22.326], [4.188, 8.312, 17.278], [1.028, 5.63, 17.202], [7.829, 7.172, 20.742], [9.293, 1.028, 17.156], [9.577, 8.583, 21.224], [4.787, 6.026, 14.136], [7.826, 4.448, 20.938], [6.075, 3.332, 21.228], [0.827, 9.699, 20.938], [9.576, 4.772, 22.753], [7.829, 0.668, 22.332], [7.825, 1.922, 20.75], [6.509, 5.937, 18.633], [0.828, 0.667, 22.332], [6.082, 10.021, 22.754], [2.578, 4.77, 22.756], [2.707, 4.327, 17.443], [4.358, 0.392, 18.021], [7.83, 9.701, 20.935], [6.228, 3.081, 18.831], [7.911, 7.428, 18.643], [6.407, 1.012, 16.859], [6.072, 1.964, 22.704], [7.836, 8.762, 16.93], [2.576, 7.212, 22.694], [0.956, 6.999, 18.658], [6.077, 7.215, 22.696], [4.326, 5.92, 22.324], [7.817, 2.014, 15.865], [4.324, 4.447, 20.936], [9.575, 10.019, 22.756], [9.579, 1.962, 22.704], [2.732, 9.746, 17.572], [6.102, 8.516, 18.962], [5.8, 9.54, 17.107], [2.575, 1.96, 22.707], [9.935, 9.661, 17.074], [6.075, 4.774, 22.75], [5.309, 4.753, 15.468], [2.493, 8.367, 19.151], [1.494, 10.233, 12.662], [2.575, 3.33, 21.231], [0.827, 7.172, 20.741], [4.328, 7.172, 20.741], [2.58, 10.018, 22.751], [8.317, 0.96, 14.366], [9.58, 7.213, 22.698], [1.116, 8.222, 16.96], [2.721, 5.834, 18.943], [0.827, 1.92, 20.749], [4.39, 5.616, 17.065], [6.534, 3.268, 15.025], [9.575, 3.332, 21.23], [4.473, 6.846, 18.634], [4.324, 1.921, 20.749], [6.08, 8.584, 21.222], [1.129, 2.948, 16.802], [4.33, 0.667, 22.332], [4.332, 9.7, 20.938], [9.535, 3.212, 19.149], [7.883, 4.281, 18.623], [0.827, 4.447, 20.939], [4.277, 3.125, 16.77], [0.388, 8.866, 11.599], [2.301, 3.081, 19.02], [1.429, 1.886, 14.184], [9.701, 8.505, 18.93], [7.393, 7.704, 15.216], [0.981, 10.645, 18.104], [10.446, 9.679, 15.04], [5.168, 2.014, 17.806], [8.831, 5.261, 15.687], [10.248, 4.712, 14.753], [4.301, 7.755, 14.066], [2.364, 4.794, 15.261], [9.552, 6.874, 15.814], [8.966, 9.901, 13.83], [2.32, 2.293, 11.714], [1.745, 9.58, 14.48], [8.458, 3.862, 16.74], [1.092, 3.447, 15.016], [2.38, 7.804, 14.443]]}, "run_times": ["melt and quench of 2 cells with the learned potential PET-MAD, 64 runs (164 atoms): 2,758 to 4,999 s each on 4 vCPUs (AMD EPYC, Intel Xeon).", "r²SCAN relaxation, 128 runs (164 atoms): 114 to 558 s each on 16 vCPUs (AMD EPYC, Intel Xeon).", "HSE06 single point, 4 runs (164 atoms): 427 to 525 s each on 16 vCPUs (AMD EPYC)."]}